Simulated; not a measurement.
{"formula": "Mg3SnTe4", "space_group": "I-42m", "property": "Bader charges", "method": {"name": "r²SCAN+rVV10, with Bader's analysis of the density", "program": "our DFT code", "known_error": "In our tests on over 100 crystals, our DFT code's and VASP's mean charges of an element differed by 0.01 e in the median, and by about 0.3 e at most, in perchlorates, where our DFT code's match a calculation with all the electrons."}, "notes": ["A Bader charge is not an oxidation state: in a salt it's usually smaller, and in an alloy it also counts how the atoms share the space.", "Our own script averages the atoms' charges, and gives any maximum of the density on a bond between two like atoms of a non-metal or metalloid to those atoms.", "The values leave out spin–orbit coupling.", "The remaining notes are on the crystal's structure and ground state.", "Without spin–orbit coupling, a narrow gap in r²SCAN+rVV10 of a compound of Sb, Te, Hg or Tl can be too wide as well as too narrow."], "values": {"mean_charges_e": {"Mg": 1.6, "Sn": 0.71, "Te": -1.38}, "mean_basin_volumes_Å3": {"Mg": 7.7, "Sn": 33.5, "Te": 58.0}}, "structure": {"cell": {"a": 6.629, "c": 13.143}, "sites": [["Mg", "2a", 0, 0, 0], ["Mg", "4d", 0, 0.5, 0.25], ["Sn", "2b", 0, 0, 0.5], ["Te", "8i", 0.2301, 0.2301, 0.1338]], "relaxed_in": "r²SCAN+rVV10", "starting_structure": "a calculated one from the Alexandria database"}, "ground_state": {"method": "r²SCAN+rVV10", "program": "our DFT code", "energy_above_hull_meV_per_atom": 121, "magnetic_order": "none"}, "run_times": {"this_property": ["Our DFT code, r²SCAN+rVV10 single point with Bader charges (8 atoms, 147 k-points): 31 s on 4 vCPUs (AMD EPYC)."]}}